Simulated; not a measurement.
{"formula": "MgZnSn2As4", "space_group": "I-4", "property": "quasiparticle band gap", "method": {"name": "G₀W₀ from r²SCAN, without phonons or spin–orbit coupling, but for the values that name the coupling", "program": "dft", "known_error": "In our tests on 16 semiconductors with heavy atoms, none an oxide, G₀W₀ from r²SCAN missed the measured band gap by 0.2 eV on average without spin–orbit coupling, and by 0.13 with it."}, "notes": ["For the gap with spin–orbit coupling, each band edge is moved as the coupling moves it in r²SCAN.", "The DFT code gives the quasiparticle levels, and our own scripts extrapolate them in plane waves and k-points and interpolate them onto a denser mesh of k-points."], "structure": {"cell": {"a": 5.942, "c": 11.848}, "sites": [["Mg", "2a", 0, 0, 0], ["Zn", "2c", 0, 0.5, 0.25], ["Sn", "2b", 0, 0, 0.5], ["Sn", "2d", 0, 0.5, 0.75], ["As", "8g", 0.2376, 0.2593, 0.1288]], "relaxed_in": "r²SCAN+rVV10", "starting_structure": "a calculated one from the Open Quantum Materials Database"}, "values": {"band_gap_eV": 1.04, "gap_type": "direct", "valence_top_at": "Γ", "conduction_bottom_at": "Γ", "least_direct_gap_eV": 1.04, "numerical_error_eV": 0.07, "quasiparticle_weight_at_valence_top": 0.74, "quasiparticle_weight_at_conduction_bottom": 0.76, "gap_between_the_same_states_in_r²SCAN_eV": 0.65, "gap_between_the_same_states_with_bare_exchange_eV": 5.4, "band_gap_with_spin_orbit_eV": 0.95, "least_direct_gap_with_spin_orbit_eV": 0.95}, "ground_state": {"method": "r²SCAN+rVV10", "program": "dft", "energy_above_hull_meV_per_atom": 8, "band_gap_eV": 0.63, "band_gap_with_spin_orbit_eV": 0.55, "magnetic_order": "none"}, "notes_on_the_results": {"notes": ["G₀W₀ starts from r²SCAN without rVV10, whose gap on this structure is 0.65 eV.", "On 64 k-points, with the screening and the empty bands cut off at 100 eV, G₀W₀'s gap is an unconverged 1.04 eV. Extrapolating the mesh, from 32 and 64 points, changes that by +0.06 eV. Extrapolating the basis, by runs with harder PAW files and cutoffs of up to 260 eV on a coarser mesh, and by a remainder that is fitted to higher cutoffs in small cells, changes it by −0.05 eV. The numerical error is about ±0.07 eV, mostly from the basis."]}, "run_times": {"this_property": ["G₀W₀@r²SCAN quasiparticle energies with their ground state, 4 runs (8 atoms): from 18 s (4 k-points, 530 bands, 100 eV screening cutoff) to 52 s (32 k-points, 530 bands, 100 eV screening cutoff) on 4 vCPUs (AMD EPYC), summing to 2.0 min.", "G₀W₀@r²SCAN quasiparticle energies with their ground state, 2 runs (8 atoms): 32 s (4 k-points, 2,058 bands, 260 eV screening cutoff) and 41 s (4×4×4 k-mesh, 530 bands, 100 eV screening cutoff) on 16 vCPUs (AMD EPYC).", "r²SCAN+rVV10 single point with band energies (8 atoms, 128 k-points, bands at 11 k-points): 22 s on 4 vCPUs (AMD EPYC).", "r²SCAN single point, 2 runs (8 atoms): 8 s (4×4×4 k-mesh) and 13 s (200 k-points) on 4 vCPUs.", "r²SCAN single point with band energies, 2 runs (8 atoms, 128 k-points): 11 s (bands at 3 k-points) and 29 s (bands at 97 k-points) on 4 vCPUs (AMD EPYC).", "r²SCAN+SOC single point with band energies (8 atoms, 75 k-points, with a search for the band edges over many further k-points): 17 s on 16 vCPUs (AMD EPYC).", "Together these used 38 vCPU-minutes."]}}